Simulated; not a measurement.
{"formula": "C7H8BNO2", "space_group": "P2_12_12_1", "property": "orbital make-up of the electronic states", "method": {"name": "r²SCAN+rVV10, with Löwdin's projections of the states", "program": "our DFT code", "known_error": "In our tests on 61 crystals, our DFT code and VASP agreed within 0.05 eV on a centre and 1 point on a share nine times in ten, but another choice of orbitals often changes a share by 10 to 60% of itself, and typically moves a centre by 0.1 eV, or by 0.3 for an early metal's d and 0.7 for a metal's p."}, "notes": ["Our DFT code projects the states on free atoms' orbitals, made orthogonal by Löwdin's method, and our own script averages over energy, so counts and shares are approximate.", "A shell's centre is the mean energy of the middle 80% of its filled states, over all its element's atoms, and its marks are the means around their 10% and 90% points. Its count includes its share of the bonds, so a formally empty shell has one too.", "Energies are from the valence-band top, and states are counted down to −12 eV. A shell may have gaps between its marks, so its centre is a mean and needn't be a level. Weight in a distant band can pull a mark far out, and the centre too.", "The shares of the highest filled and the lowest empty state are means over any states that are degenerate with them. Those within 0.3 eV can differ, since a flatter band nearby can outweigh that state.", "The rest of the states lies in shells that aren't named, such as most elements' outer s, or in no orbital, as between the atoms.", "The remaining notes are on the crystal's structure and ground state.", "The gap in r²SCAN+rVV10 is typically 20 to 30% too narrow, by our tests."], "caution": "Some of these results are doubtful; see the notes after them.", "values": {"filled_shells": {"C 2p": {"electrons_per_atom": 2.8, "centre_eV": -4.57, "lower_mark_eV": -9.1, "upper_mark_eV": -1.2}, "H 1s": {"electrons_per_atom": 0.7, "centre_eV": -5.24, "lower_mark_eV": -9.7, "upper_mark_eV": -1.4}, "B 2p": {"electrons_per_atom": 1.4, "centre_eV": -4.81, "lower_mark_eV": -9.5, "upper_mark_eV": -1.7}, "O 2p": {"electrons_per_atom": 4.7, "centre_eV": -2.77, "lower_mark_eV": -7.3, "upper_mark_eV": -0.1}, "N 2p": {"electrons_per_atom": 3.4, "centre_eV": -5.49, "lower_mark_eV": -10.3, "upper_mark_eV": -1.4}}, "shares_within_0.3_eV_of_the_valence_band_top_percent": {"O 2p": 67, "C 2p": 14, "H 1s": 13, "N 2p": 3, "B 2p": 1, "the rest": 3}, "shares_within_0.3_eV_of_the_conduction_band_bottom_percent": {"C 2p": 71, "N 2p": 22, "O 2p": 1, "B 2p": 1, "H 1s": 1, "the rest": 5}, "shares_of_the_highest_filled_state_percent": {"O 2p": 67, "C 2p": 16, "H 1s": 13, "N 2p": 2, "the rest": 3}, "shares_of_the_lowest_empty_state_percent": {"C 2p": 72, "N 2p": 21, "O 2p": 1, "the rest": 5}}, "structure": {"cell": {"a": 7.558, "b": 7.991, "c": 11.138}, "sites": [["C", "4a", 0.0155, 0.1005, 0.4554], ["C", "4a", 0.0762, 0.9396, 0.4826], ["C", "4a", 0.104, 0.2314, 0.5111], ["C", "4a", 0.1858, 0.5446, 0.7606], ["C", "4a", 0.2077, 0.9463, 0.1159], ["C", "4a", 0.2127, 0.9153, 0.5645], ["C", "4a", 0.2444, 0.6084, 0.3281], ["H", "4a", 0.0141, 0.8329, 0.4398], ["H", "4a", 0.0426, 0.5598, 0.7696], ["H", "4a", 0.0683, 0.3614, 0.4983], ["H", "4a", 0.1016, 0.9571, 0.181], ["H", "4a", 0.1549, 0.2921, 0.8308], ["H", "4a", 0.2034, 0.5821, 0.4202], ["H", "4a", 0.2511, 0.6601, 0.7908], ["H", "4a", 0.2557, 0.7906, 0.5892], ["B", "4a", 0.148, 0.627, 0.1361], ["O", "4a", 0.096, 0.661, 0.2585], ["O", "4a", 0.2312, 0.5137, 0.6383], ["N", "4a", 0.2399, 0.2092, 0.5871]], "relaxed_in": "r²SCAN+rVV10", "starting_structure": "a measured one from the Crystallography Open Database"}, "ground_state": {"method": "r²SCAN+rVV10", "program": "our DFT code", "energy_above_hull_meV_per_atom": 246, "magnetic_order": "none"}, "notes_on_the_results": {"notes": ["What a shell has below the lowest energy that is counted, as in the 2s bands of N, O and F, is left out, so its count can be short. That limit may run through a band here, so the marks and centres of N 2p may depend on it."]}, "run_times": {"this_property": ["Our DFT code, r²SCAN+rVV10 single point with density of states (76 atoms, 48 k-points, 280-point k-mesh for the density of states): 3.4 min on 16 vCPUs (AMD EPYC)."]}}